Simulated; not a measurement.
{"formula": "Nb2VMn3", "space_group": "P6_3/mmc", "property": "magnetic ground state among collinear orders", "method": {"name": "r²SCAN", "program": "dft", "known_error": "On metals of V to Ni other than oxides and halides in our tests, it told rightly whether a magnet has a net moment or is an antiferromagnet in 82 of 96, made strong magnets' net moments 14% too large on average, and gave moments to 13 of 22 that have no magnetic order. Its competing phases and elements may have used any of our builds. Put on one zero, their energies agreed within 0.13 meV per atom in nine of ten, but about one magnetic run in fifty ended in another state."}, "notes": ["The moments are spins alone, and a site's is that within a sphere whose radius is about 0.4 of its atom's shortest bond.", "Plain r²SCAN's moments in the antiferromagnetic metals that we tested were about right where the measured ones are large, but 1 to 2 μB too high where those are about 2 μB or less. Plain r²SCAN also gives moments, small or large, to many metals that have no magnetic order."], "caution": "Some of these results are doubtful; see the notes after them.", "structure": {"cell": {"a": 5.023, "c": 7.994}, "sites": [["Nb", "4f", "1/3", "2/3", 0.0682], ["V", "2a", 0, 0, 0], ["Mn", "6h", 0.8285, 0.657, 0.25]], "relaxed_in": "r²SCAN", "starting_structure": "a calculated one from the Open Quantum Materials Database"}, "values": {"magnetic_order": "antiferromagnetic", "kind_of_order_is_decided_in_this_method": true, "net_moment_μB_per_formula_unit": 0.0, "site_moments_μB": {"Nb": [0.16, -0.16], "V": [1.3, -1.3], "Mn": [2.65, -2.65]}, "list_of_orders": [{"order": "the ground state's order (spins opposed in all of the Mn–V pairs at 2.45 Å, 2/3 of the Mn–Mn pairs at 2.47 Å and none at 4.18 Å)", "energy_meV_per_magnetic_atom": -28}, {"order": "Mn opposed to V (spins opposed in all of the Mn–V pairs at 2.45 Å, none of the Mn–Mn pairs at 2.47 Å and none at 4.18 Å)", "energy_meV_per_magnetic_atom": 0}, {"order": "spins opposed in none of the Mn–Mn pairs at 2.47 Å and all at 4.18 Å (no moment on V and 2.0 μB on Mn)", "energy_meV_per_magnetic_atom": 24}]}, "ground_state": {"method": "r²SCAN", "program": "dft", "energy_above_hull_meV_per_atom": 16}, "notes_on_the_results": {"notes": ["By their coarse meshes of k-points, the list's energies can be several meV off.", "Spins are opposed in 2/3 of the Mn–Mn pairs at 2.44 Å and in all of the Mn–V pairs at 2.49 Å.", "This is the lowest state found from 32 collinear starts. The list's distances and energies, per V or Mn atom, are from rougher runs with fewer k-points, on the structure relaxed from parallel spins. With the two compared states relaxed and with the full k-points, this state lies 56 meV per V or Mn atom below the state that parallel spins led to. Some spins of a parallel start turned over by themselves, so there is no relaxed parallel state to compare with. The list leaves out further states, from +28 up.", "By our own fit to the orders' energies, the couplings compete. So a non-collinear order, which this search leaves out, may be lower.", "In its magnetic order, a distortion strains the crystal by up to 1.2% and shifts atoms by up to 0.05 Å, which is averaged out in the structure that is given."]}}